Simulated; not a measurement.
{"series": "A free film of polar orthorhombic (Pca2₁) Hf0.5Zr0.5O2 with (011) faces, 8 layers of cations thick, at its crystal's own lattice, with n × (O replaced by 2 F) on each face of the cell", "what_changes": "the number n", "about": "These values are gathered from the members' own records, and the series may have further members that aren't given here. A pair of members is compared in the methods that have both. The methods disagree on it if two put it in opposite orders, each by more than any stated margin, and it's otherwise too close to tell if one is within that margin. Signs are counted likewise. A percentage is null where the mean size is within the margin. Agreement between methods doesn't show that they're right.", "quantities": [{"quantity": "the film's energy over the compound's usual crystal, against free HF and H2O at 0 K, in meV per cation", "methods_and_checks": ["Single points, in VASP unless another code is named, on r²SCAN+rVV10 structures that the learned potential PET-MAD searched, at 0 K with static nuclei. One-shot HSE06 is HSE06's energy and levels on r²SCAN+rVV10's orbitals, without self-consistency. It hasn't been checked against measurements. A search with twice the effort, from another seed, found a lower form, by over 0.02 J/m², in 3 of 34 films with an ending or moved ions that keep their phase. The largest gain was 0.09 J/m², or 8% of their mean surface energy. The records give the forms so found, but a film with no such start may have missed as much."], "members": [{"member": "n = 1", "note": "A film that we count as having left this phase is 0.07 J/m² lower in r²SCAN+rVV10. Its faces have over 11 μC/cm² of uncancelled charge. The bare film that its change counts from is only metastable, 0.35 J/m² over one that has left the phase, in r²SCAN+rVV10.", "r²SCAN+rVV10": 261.0, "r²SCAN": 208.3, "PBEsol": 205.2, "LDA": 231.1, "one-shot HSE06": 195.3}, {"member": "n = 2", "note": "Its faces have over 11 μC/cm² of uncancelled charge. The bare film that its change counts from is only metastable, 0.35 J/m² over one that has left the phase, in r²SCAN+rVV10.", "r²SCAN+rVV10": 5.2, "r²SCAN": -39.9, "PBEsol": -14.1, "LDA": -18.4, "one-shot HSE06": -29.0}, {"member": "n = 3", "note": "A film that we count as having left this phase is 0.06 J/m² lower in r²SCAN+rVV10. Its faces have over 11 μC/cm² of uncancelled charge. It lies on another cut of the crystal than the one that breaks the fewest bonds, on which it ended higher or left its phase. Its cut leaves part of a rumpled layer on each face, so each of its layers here joins parts of two. Like films may lie on either cut, and a difference between them can be mainly due to that. The bare film that its change counts from lies on another cut of the crystal, so that change includes rearranging the film from one cut to the other. The bare film that its change counts from is only metastable, 0.35 J/m² over one that has left the phase, in r²SCAN+rVV10.", "r²SCAN+rVV10": -188.8, "r²SCAN": -229.0, "PBEsol": -168.3, "LDA": -203.7, "one-shot HSE06": -191.5}], "agreement": {"margin": 3.0, "all methods": {"on_each_member's_sign": {"agree": 2, "disagree": 1}, "on_each_pair's_order": {"agree": 3, "disagree": 0}}, "r²SCAN against r²SCAN+rVV10": {"on_each_member's_sign": {"agree": 2, "disagree": 1}, "on_each_pair's_order": {"agree": 3, "disagree": 0}, "mean_difference": -46.0, "mean_absolute_difference_as_percent_of_the_mean_size": 30.3, "mean_absolute_difference_in_changes_between_members_as_percent_of_their_mean_size": 2.8}, "PBEsol against r²SCAN+rVV10": {"on_each_member's_sign": {"agree": 2, "disagree": 1}, "on_each_pair's_order": {"agree": 3, "disagree": 0}, "mean_difference": -18.2, "mean_absolute_difference_as_percent_of_the_mean_size": 21.0, "mean_absolute_difference_in_changes_between_members_as_percent_of_their_mean_size": 17.0}, "LDA against r²SCAN+rVV10": {"on_each_member's_sign": {"agree": 2, "disagree": 1}, "on_each_pair's_order": {"agree": 3, "disagree": 0}, "mean_difference": -22.8, "mean_absolute_difference_as_percent_of_the_mean_size": 15.0, "mean_absolute_difference_in_changes_between_members_as_percent_of_their_mean_size": 3.3}, "one-shot HSE06 against r²SCAN+rVV10": {"on_each_member's_sign": {"agree": 2, "disagree": 1}, "on_each_pair's_order": {"agree": 3, "disagree": 0}, "mean_difference": -34.2, "mean_absolute_difference_as_percent_of_the_mean_size": 22.5, "mean_absolute_difference_in_changes_between_members_as_percent_of_their_mean_size": 14.0}}}, {"quantity": "the film's gap, in eV", "methods_and_checks": ["Single points, in VASP unless another code is named, on r²SCAN+rVV10 structures that the learned potential PET-MAD searched, at 0 K with static nuclei. One-shot HSE06 is HSE06's energy and levels on r²SCAN+rVV10's orbitals, without self-consistency. The crystals' ionisation energies in HSE06, one-shot or self-consistent, against 9 from photoemission on oxides and GaN: 7% off on average (our mark is 10%), and 3 are too large in size; the changes between them are 71% off (mark 50%), and 24 of 27 go the right way. This missed our marks. A search with twice the effort, from another seed, found a lower form, by over 0.02 J/m², in 3 of 34 films with an ending or moved ions that keep their phase. The largest gain was 0.09 J/m², or 8% of their mean surface energy. The records give the forms so found, but a film with no such start may have missed as much. One-shot gaps are wider than self-consistent ones by 10% in TiO2, 32% in CeO2, and within 5% of them in our other compounds that had both."], "members": [{"member": "n = 1", "note": "A film that we count as having left this phase is 0.07 J/m² lower in r²SCAN+rVV10. Its faces have over 11 μC/cm² of uncancelled charge. The bare film that its change counts from is only metastable, 0.35 J/m² over one that has left the phase, in r²SCAN+rVV10.", "r²SCAN+rVV10": 3.46, "one-shot HSE06": 4.71}, {"member": "n = 2", "note": "Its faces have over 11 μC/cm² of uncancelled charge. The bare film that its change counts from is only metastable, 0.35 J/m² over one that has left the phase, in r²SCAN+rVV10.", "r²SCAN+rVV10": 3.39, "one-shot HSE06": 4.65}, {"member": "n = 3", "note": "A film that we count as having left this phase is 0.06 J/m² lower in r²SCAN+rVV10. Its faces have over 11 μC/cm² of uncancelled charge. It lies on another cut of the crystal than the one that breaks the fewest bonds, on which it ended higher or left its phase. Its cut leaves part of a rumpled layer on each face, so each of its layers here joins parts of two. Like films may lie on either cut, and a difference between them can be mainly due to that. The bare film that its change counts from lies on another cut of the crystal, so that change includes rearranging the film from one cut to the other. The bare film that its change counts from is only metastable, 0.35 J/m² over one that has left the phase, in r²SCAN+rVV10.", "r²SCAN+rVV10": 4.21, "one-shot HSE06": 5.48}], "agreement": {"margin": 0.05, "one-shot HSE06 against r²SCAN+rVV10": {"on_each_member's_sign": {"agree": 3, "disagree": 0}, "on_each_pair's_order": {"agree": 3, "disagree": 0}, "mean_difference": 1.26, "mean_absolute_difference_as_percent_of_the_mean_size": 34.2, "mean_absolute_difference_in_changes_between_members_as_percent_of_their_mean_size": 2.4}}}, {"quantity": "the energy of the change from the bare film, against free HF and H2O at 0 K, in eV for each (O replaced by 2 F)", "methods_and_checks": ["Single points, in VASP unless another code is named, on r²SCAN+rVV10 structures that the learned potential PET-MAD searched, at 0 K with static nuclei. One-shot HSE06 is HSE06's energy and levels on r²SCAN+rVV10's orbitals, without self-consistency. It hasn't been checked against measurements. A search with twice the effort, from another seed, found a lower form, by over 0.02 J/m², in 3 of 34 films with an ending or moved ions that keep their phase. The largest gain was 0.09 J/m², or 8% of their mean surface energy. The records give the forms so found, but a film with no such start may have missed as much."], "members": [{"member": "n = 1", "note": "A film that we count as having left this phase is 0.07 J/m² lower in r²SCAN+rVV10. Its faces have over 11 μC/cm² of uncancelled charge. The bare film that its change counts from is only metastable, 0.35 J/m² over one that has left the phase, in r²SCAN+rVV10.", "r²SCAN+rVV10": -2.982, "r²SCAN": -2.929, "PBEsol": -2.665, "LDA": -2.891, "one-shot HSE06": -2.792}, {"member": "n = 2", "note": "Its faces have over 11 μC/cm² of uncancelled charge. The bare film that its change counts from is only metastable, 0.35 J/m² over one that has left the phase, in r²SCAN+rVV10.", "r²SCAN+rVV10": -2.514, "r²SCAN": -2.457, "PBEsol": -2.21, "LDA": -2.444, "one-shot HSE06": -2.294}, {"member": "n = 3", "note": "A film that we count as having left this phase is 0.06 J/m² lower in r²SCAN+rVV10. Its faces have over 11 μC/cm² of uncancelled charge. It lies on another cut of the crystal than the one that breaks the fewest bonds, on which it ended higher or left its phase. Its cut leaves part of a rumpled layer on each face, so each of its layers here joins parts of two. Like films may lie on either cut, and a difference between them can be mainly due to that. The bare film that its change counts from lies on another cut of the crystal, so that change includes rearranging the film from one cut to the other. The bare film that its change counts from is only metastable, 0.35 J/m² over one that has left the phase, in r²SCAN+rVV10.", "r²SCAN+rVV10": -2.193, "r²SCAN": -2.142, "PBEsol": -1.884, "LDA": -2.123, "one-shot HSE06": -1.962}], "agreement": {"margin": 0.03, "all methods": {"on_each_member's_sign": {"agree": 3, "disagree": 0}, "on_each_pair's_order": {"agree": 3, "disagree": 0}}, "r²SCAN against r²SCAN+rVV10": {"on_each_member's_sign": {"agree": 3, "disagree": 0}, "on_each_pair's_order": {"agree": 3, "disagree": 0}, "mean_difference": 0.0537, "mean_absolute_difference_as_percent_of_the_mean_size": 2.1, "mean_absolute_difference_in_changes_between_members_as_percent_of_their_mean_size": 0.8}, "PBEsol against r²SCAN+rVV10": {"on_each_member's_sign": {"agree": 3, "disagree": 0}, "on_each_pair's_order": {"agree": 3, "disagree": 0}, "mean_difference": 0.31, "mean_absolute_difference_as_percent_of_the_mean_size": 12.1, "mean_absolute_difference_in_changes_between_members_as_percent_of_their_mean_size": 1.6}, "LDA against r²SCAN+rVV10": {"on_each_member's_sign": {"agree": 3, "disagree": 0}, "on_each_pair's_order": {"agree": 3, "disagree": 0}, "mean_difference": 0.077, "mean_absolute_difference_as_percent_of_the_mean_size": 3.0, "mean_absolute_difference_in_changes_between_members_as_percent_of_their_mean_size": 2.7}, "one-shot HSE06 against r²SCAN+rVV10": {"on_each_member's_sign": {"agree": 3, "disagree": 0}, "on_each_pair's_order": {"agree": 3, "disagree": 0}, "mean_difference": 0.214, "mean_absolute_difference_as_percent_of_the_mean_size": 8.3, "mean_absolute_difference_in_changes_between_members_as_percent_of_their_mean_size": 5.2}}}, {"quantity": "the vacuum's level beside the polarisation's negative face, over that beside its positive one, in eV", "methods_and_checks": ["Single points, in VASP unless another code is named, on r²SCAN+rVV10 structures that the learned potential PET-MAD searched, at 0 K with static nuclei. One-shot HSE06 is HSE06's energy and levels on r²SCAN+rVV10's orbitals, without self-consistency. It hasn't been checked against measurements. A search with twice the effort, from another seed, found a lower form, by over 0.02 J/m², in 3 of 34 films with an ending or moved ions that keep their phase. The largest gain was 0.09 J/m², or 8% of their mean surface energy. The records give the forms so found, but a film with no such start may have missed as much."], "members": [{"member": "n = 1", "note": "A film that we count as having left this phase is 0.07 J/m² lower in r²SCAN+rVV10. Its faces have over 11 μC/cm² of uncancelled charge. The bare film that its change counts from is only metastable, 0.35 J/m² over one that has left the phase, in r²SCAN+rVV10.", "r²SCAN+rVV10": 1.51, "r²SCAN": 1.51, "PBEsol": 1.34, "LDA": 1.35}, {"member": "n = 2", "note": "Its faces have over 11 μC/cm² of uncancelled charge. The bare film that its change counts from is only metastable, 0.35 J/m² over one that has left the phase, in r²SCAN+rVV10.", "r²SCAN+rVV10": 1.66, "r²SCAN": 1.66, "PBEsol": 1.49, "LDA": 1.48}, {"member": "n = 3", "note": "A film that we count as having left this phase is 0.06 J/m² lower in r²SCAN+rVV10. Its faces have over 11 μC/cm² of uncancelled charge. It lies on another cut of the crystal than the one that breaks the fewest bonds, on which it ended higher or left its phase. Its cut leaves part of a rumpled layer on each face, so each of its layers here joins parts of two. Like films may lie on either cut, and a difference between them can be mainly due to that. The bare film that its change counts from lies on another cut of the crystal, so that change includes rearranging the film from one cut to the other. The bare film that its change counts from is only metastable, 0.35 J/m² over one that has left the phase, in r²SCAN+rVV10.", "r²SCAN+rVV10": 0.5, "r²SCAN": 0.5, "PBEsol": 0.44, "LDA": 0.44}], "agreement": {"margin": 0.05, "all methods": {"on_each_member's_sign": {"agree": 3, "disagree": 0}, "on_each_pair's_order": {"agree": 3, "disagree": 0}}, "r²SCAN against r²SCAN+rVV10": {"on_each_member's_sign": {"agree": 3, "disagree": 0}, "on_each_pair's_order": {"agree": 3, "disagree": 0}, "mean_difference": 0.0, "mean_absolute_difference_as_percent_of_the_mean_size": 0.0, "mean_absolute_difference_in_changes_between_members_as_percent_of_their_mean_size": 0.0}, "PBEsol against r²SCAN+rVV10": {"on_each_member's_sign": {"agree": 3, "disagree": 0}, "on_each_pair's_order": {"agree": 3, "disagree": 0}, "mean_difference": -0.133, "mean_absolute_difference_as_percent_of_the_mean_size": 10.9, "mean_absolute_difference_in_changes_between_members_as_percent_of_their_mean_size": 9.5}, "LDA against r²SCAN+rVV10": {"on_each_member's_sign": {"agree": 3, "disagree": 0}, "on_each_pair's_order": {"agree": 3, "disagree": 0}, "mean_difference": -0.133, "mean_absolute_difference_as_percent_of_the_mean_size": 10.9, "mean_absolute_difference_in_changes_between_members_as_percent_of_their_mean_size": 10.3}}}, {"quantity": "the polar shift in the film's middle, as a percentage of the crystal's", "methods_and_checks": ["Single points, in VASP unless another code is named, on r²SCAN+rVV10 structures that the learned potential PET-MAD searched, at 0 K with static nuclei. One-shot HSE06 is HSE06's energy and levels on r²SCAN+rVV10's orbitals, without self-consistency. It hasn't been checked against measurements. A search with twice the effort, from another seed, found a lower form, by over 0.02 J/m², in 3 of 34 films with an ending or moved ions that keep their phase. The largest gain was 0.09 J/m², or 8% of their mean surface energy. The records give the forms so found, but a film with no such start may have missed as much."], "members": [{"member": "n = 1", "note": "A film that we count as having left this phase is 0.07 J/m² lower in r²SCAN+rVV10. Its faces have over 11 μC/cm² of uncancelled charge. The bare film that its change counts from is only metastable, 0.35 J/m² over one that has left the phase, in r²SCAN+rVV10.", "r²SCAN+rVV10": 64.0}, {"member": "n = 2", "note": "Its faces have over 11 μC/cm² of uncancelled charge. The bare film that its change counts from is only metastable, 0.35 J/m² over one that has left the phase, in r²SCAN+rVV10.", "r²SCAN+rVV10": 62.0}, {"member": "n = 3", "note": "A film that we count as having left this phase is 0.06 J/m² lower in r²SCAN+rVV10. Its faces have over 11 μC/cm² of uncancelled charge. It lies on another cut of the crystal than the one that breaks the fewest bonds, on which it ended higher or left its phase. Its cut leaves part of a rumpled layer on each face, so each of its layers here joins parts of two. Like films may lie on either cut, and a difference between them can be mainly due to that. The bare film that its change counts from lies on another cut of the crystal, so that change includes rearranging the film from one cut to the other. The bare film that its change counts from is only metastable, 0.35 J/m² over one that has left the phase, in r²SCAN+rVV10.", "r²SCAN+rVV10": 51.0}]}]}